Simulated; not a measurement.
{"formula": "Y3Ir8Zn", "space_group": "R3m", "property": "Bader charges", "method": {"name": "r²SCAN, with Bader's analysis of the density", "program": "our DFT code", "known_error": "In our tests on over 100 crystals, our DFT code's and VASP's mean charges of an element differed by 0.01 e in the median, and by about 0.3 e at most, in perchlorates, where our DFT code's match a calculation with all the electrons."}, "notes": ["Sites are numbered by element in the order of the structure's list, and are given only where an element's atoms differ by 0.05 e or more.", "A Bader charge is not an oxidation state: in a salt it's usually smaller, and in an alloy it also counts how the atoms share the space.", "Our own script averages the atoms' charges, and gives any maximum of the density on a bond between two like atoms of a non-metal or metalloid to those atoms.", "Electrons between the atoms, as in an electride, count as an atom's unless the density has a maximum there.", "The values leave out spin–orbit coupling."], "values": {"mean_charges_e": {"Y": 1.77, "Ir": -0.73, "Zn": 0.56}, "charges_of_unlike_sites_e": {"Ir1": -0.64, "Ir2": -0.81, "Ir3": -0.75, "Ir4": -0.72}, "mean_basin_volumes_Å3": {"Y": 13.8, "Ir": 19.3, "Zn": 13.5}}, "structure": {"cell": {"a": 5.294, "c": 25.846}, "sites": [["Y", "3a", 0, 0, 0], ["Y", "3a", 0, 0, 0.1287], ["Y", "3a", 0, 0, 0.5119], ["Ir", "3a", 0, 0, 0.3152], ["Ir", "3a", 0, 0, 0.8157], ["Ir", "9b", 0.1664, 0.8336, 0.3989], ["Ir", "9b", 0.1665, 0.8335, 0.9002], ["Zn", "3a", 0, 0, 0.6399]], "relaxed_in": "r²SCAN", "starting_structure": "a calculated one from the Alexandria database"}, "ground_state": {"method": "r²SCAN", "program": "our DFT code", "energy_above_hull_meV_per_atom": 69, "magnetic_order": "none"}, "run_times": {"this_property": ["Our DFT code, r²SCAN single point with Bader charges (12 atoms, 500 k-points): 61 s on 4 vCPUs (AMD EPYC)."]}}